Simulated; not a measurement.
{"formula": "Ga4TiO8", "space_group": "C2/m", "property": "point defect", "of": {"defect": "interstitial H"}, "method": {"name": "DD-RSH-CAM supercell at one k-point, with the atoms held where r²SCAN left them after a search in PBEsol, and corrected for its size", "program": "VASP 6.6.1, with our DFT code for the band gap and the permittivities, and pydefect 0.10.1 for the correction"}, "notes": ["Charges from +1 to −1 were calculated, in a supercell of 65 atoms whose images lie 9.5 Å apart. There, at one mean-value k-point, away from Γ, VASP relaxed eleven defect structures with PBEsol, and then, with r²SCAN, the best at each charge that the defect held. A relaxation stops, often at its first step in the second functional, once it is predicted to gain under 4 meV more in the first or 8 meV in the second, and that gain is counted. One that runs out of steps may have up to 50 meV left. The size correction (after Kumagai and Oba) uses a static permittivity of 10 to 79 by axis.", "VASP then ran DD-RSH-CAM on four of the defect's structures and on the perfect cell, with the atoms held. Those are the states that were stable in r²SCAN or might become so, and the hybrid hasn't tested any other charge. The valence-band top is the perfect cell's highest level, moved by r²SCAN's step from its k-point to the true top, and the gap of 5.9 eV is DD-RSH-CAM's by our DFT code. DD-RSH-CAM's share of exact exchange falls from 100% at short range to 24% at long range, which is the inverse of the crystal's electronic permittivity, and is half way between at 0.3 Å. Where a band edge is made of d levels whose shell isn't full, DD-RSH-CAM's gap can be far too wide: by 1 to 3 eV in the monoxides from MnO to NiO (Liu et al., 2020, J. Phys.: Condens. Matter 32, 015502). In our tests it is 0.7 eV too wide in TiO₂, whose shell is empty, and in LiCoO₂, whose cobalt has no moment, it is 6.5 eV where HSE06 gives 4.2.", "Only its likeliest places were calculated, so a lower one may have been missed. Only the nearest neighbours are listed, so longer bonds may be left out.", "The remaining notes are on the crystal's structure and ground state.", "The gap in r²SCAN is typically 20 to 30% too narrow, by our tests."], "caution": "Some of these results are doubtful; see the notes after them.", "values": {"host_band_gap_eV": 5.85, "stable_charges": [1, 0], "further_charges_may_be_stable": true, "transition_levels": [{"charges": "+1/0", "above_valence_band_eV": 4.34, "below_conduction_band_eV": 1.51}]}, "structure": {"cell": {"a": 12.234, "b": 3.023, "c": 9.495, "beta": 124.29}, "sites": [["Ga", "4i", 0.2402, 0, 0.6362], ["Ga", "4i", 0.4642, 0, 0.2877], ["Ti", "2a", 0, 0, 0], ["O", "4i", 0.1076, 0, 0.6891], ["O", "4i", 0.1657, 0, 0.2202], ["O", "4i", 0.3547, 0, 0.5406], ["O", "4i", 0.4428, 0, 0.0794]], "relaxed_in": "r²SCAN", "starting_structure": "a calculated one from the Materials Project"}, "ground_state": {"method": "r²SCAN", "program": "our DFT code", "energy_above_hull_meV_per_atom": 5, "magnetic_order": "none"}, "notes_on_the_results": {"notes": ["As the Fermi level rises through the gap, the defect's charge goes from +1 to 0. (+1/0) lies 4.34 eV above the valence-band top and 1.51 eV below the conduction-band bottom. No negative state was found to be stable in the gap (but no starting structure put a second electron into the first one's distortion).", "Counting from the valence-band top, the study from r²SCAN's energies, in HSE06's gap of 4.3 eV, has (+1/0) at 3.50 eV. That puts (+1/0) 0.76 eV below HSE06's conduction-band bottom. That study's energy at a charge of 0 isn't plain r²SCAN's, whose self-interaction tends to spread a carrier. The trapped electron's energy is taken from its orbital, as calculated in the same structure without that carrier.", "At a charge of +1, it has 1 O at 0.99 Å. At a charge of 0, with one unpaired electron and 91% of the atoms' spin on one Ti, it has 1 O at 0.98 Å.", "At a charge of 0, DD-RSH-CAM leaves a force of 1.1 eV/Å, net of any in the perfect cell, on an atom, so that state might gain up to some tenths of an eV by relaxing. With self-interaction taken out, the study in r²SCAN traps an electron 0.76 eV from the conduction-band bottom, at a charge of 0. Methods can differ by half an eV or more on such a carrier, even on one structure."], "on_the_method": {"known_error": "This sort of defect wasn't checked systematically, but donors' levels deeper than 0.1 eV were 0.4 eV from measured ones on average, and anion vacancies' 0.2 eV."}}, "run_times": {"this_property": ["Our DFT code, r²SCAN DFPT permittivity and Born charges with their ground state (13 atoms, 81 k-points, further k-points of its own for the field's response): 17 s on 16 vCPUs (AMD EPYC).", "Our DFT code, RPA@r²SCAN dielectric matrix at one q-point with its ground state (13 atoms, 3 k-points, 1,302 empty bands, 150 eV screening cutoff): 14 s on 16 vCPUs (AMD EPYC).", "Our DFT code, DD-RSH-CAM single point (13 atoms, 81 k-points): 47 s on 16 vCPUs (AMD EPYC).", "Our DFT code, DD-RSH-CAM's screened stand-in single point with band energies (13 atoms, 81 k-points, bands at 1 k-point): 76 s on 16 vCPUs (AMD EPYC).", "Our DFT code, r²SCAN single point (13 atoms, 81 k-points): 9 s on 4 vCPUs (AMD EPYC).", "Our DFT code, HSE06 single point with band energies (13 atoms, 81 k-points, bands at 1 k-point): 51 s on 16 vCPUs (AMD EPYC).", "Our DFT code, r²SCAN single point with band energies (13 atoms, 135 k-points, bands at 4 k-points): 10 s on 4 vCPUs (AMD EPYC).", "Our DFT code, r²SCAN DFPT Γ-point phonons, permittivity and Born charges with their ground state (13 atoms, 81 k-points, further k-points of its own for the field's response): 31 s on 16 vCPUs (AMD EPYC).", "Our DFT code, r²SCAN DFPT Γ-point phonons with their ground state (13 atoms, 240 k-points): 30 s on 16 vCPUs (AMD EPYC).", "pydefect, finite-size charge corrections, 19 runs: 2 to 5 s each on 4 vCPUs (AMD EPYC), summing to 58 s.", "Its runs, timed or not, include those on the perfect crystal, and the semilocal search for the defect's structures."]}}